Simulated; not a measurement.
{"film": "amorphous La₂Si₂O₇", "guest": "Ni", "method": "Plane-wave PAW DFT in our DFT code, at Γ, in fixed periodic cells with one added atom of the guest. Many starts were proposed by a learned potential, and r²SCAN found every structure here, with a cutoff of 330 eV, coarse grids and a held total spin. Energies are single points at those structures, with a free spin and the program's search for lower electronic states, in r²SCAN, r²SCAN+rVV10 and PBEsol at 570 eV, and in HSE06 and DD-PBE0 at 510 eV. (The cutoffs are smooth, and the program's warnings quote their upper ends, 10% higher.) Another method may prefer another site, spin or path than r²SCAN's. DD-PBE0 is PBE0 with 1/ε∞ of exact exchange, here 0.31. A full shell with a wide gap was tested for a magnetic state only in r²SCAN. There is no spin–orbit coupling, and no thermal or zero-point term. A cell's highest filled and lowest empty Kohn–Sham levels are given where they lie at the guest, shifted for its images, which can put them outside the gap.", "cells": "The film is modelled by 6 periodic cells, with no surface, which were chosen from 8 for a low energy, a wide gap and few dangling bonds. First the learned potential PET-MAD-S 1.6 quenched them from the melt at a median rate of about 70 K/ps, with springs to keep hot anions from pairing. r²SCAN, in an earlier build of our DFT code, then aged each by keeping whichever of over 100 local disturbances lowered it, and r²SCAN+rVV10 relaxed it to zero stress. This record uses 2 of them.", "check_against_measurements": "We found no measured energy of solution or charge level to check these against. Ten ions' bonds in silica, two silicate glasses and As₂Se₃ were a mean of 3.7% from those in X-ray absorption, and mostly too long, which missed our mark of 3%. The measured ions have compensating charges nearby, which these lack, and six are in a glass of another composition.", "known_errors": "Cells scatter by a median 0.14 eV, and in 10 trials another seed's first search moved the stablest energy by a mean of 0.15 eV (each about 6% of a typical one), and at worst by 0.65 eV. In cells four times as large, 9 energies at charge +1 moved by a mean of 0.02 eV (about 1%), 16 at +2 by 0.10 eV (2%), and 10 at higher charges by 0.25 eV (5%), and at worst by 0.53 eV. About a tenth of charged sites have a potential that is centred away from the guest, and can be further off. VASP's r²SCAN, at the same structures, differed from 21 energies of solution by a mean of 0.04 eV (1.5%). A search twice as hard found a site over 0.1 eV lower for 16 of 81 charges, and ended that much higher for 3. Real films have rarer and deeper sites, and other defects, than a few small cells do, and their density may differ.", "film_alone": {"atoms_in_a_cell": {"La": 20, "O": 70, "Si": 20}, "density_g_per_cm3": 4.71, "r²SCAN_permittivity_at_Γ_as_a_median_of_three_cells": {"static": 13.55, "optical": 3.24}, "gap_at_Γ_eV": {"r²SCAN": 4.78, "r²SCAN+rVV10": 4.72, "PBEsol": 4.19, "HSE06": 6.01, "DD-PBE0": 7.32}}, "definitions": "An energy of solution is that of moving one atom from its own crystal (ferromagnetic fcc Ni, relaxed in each semilocal method on a dense mesh), or from the vacuum, to the lowest site found in a cell. Any electrons go to or from the middle of that method's gap. A real contact sets another Fermi level, and each eV higher adds the charge × 1 eV, so a negative energy needn't mean that the metal dissolves. A charge is the whole cell's, and needn't be the guest's oxidation state. Its images are corrected by Kumagai and Oba's scheme. Charges from −1 to +3 were tried. A learned potential relaxed over 100 starts in a cell, in its voids and its bonds, and at each charge r²SCAN relaxed the lowest few and some others. In cell 1 r²SCAN also started from low sites found there for W, Mg and Ga. In cell 2 r²SCAN also started from low sites found there for Fe and Al. The guest replaces no atom, so a slow reaction with the film could end lower. A charge has values only if r²SCAN leaves no loose electron, hole or spin in the film in at least half of the cells, though the film's own bonds may take up or give a pair of electrons. A level under 0 or over the gap lies in a band. Two of the film's atoms count as bonded up to 0.33 Å over their covalent radii's sum, unless both are Si, Ge, B or P and they share two or more N, O or C neighbours. A bond is listed as broken or made only if their distance also changes by over 0.5 Å, and a metal's contacts with metals, Si or Ge aren't listed.", "stablest_charge_at_mid-gap": {"r²SCAN": "+2", "r²SCAN+rVV10": "+2", "PBEsol": "+1", "HSE06": "+2", "DD-PBE0": "+2"}, "references'_moments_μB": {"the_free_atom": 2.0, "an_atom_of_its_crystal": {"r²SCAN": 0.7, "r²SCAN+rVV10": 0.7, "PBEsol": 0.6}}, "mean_charge_levels_over_the_valence_edge_eV": {"r²SCAN": {"+3/+2": 0.79, "+2/+1": 2.66, "+1/0": 3.52, "0/−1": 4.19}, "r²SCAN+rVV10": {"+3/+2": 0.8, "+2/+1": 2.66, "+1/0": 3.51, "0/−1": 4.15}, "PBEsol": {"+3/+2": 0.72, "+2/+1": 1.88, "+1/0": 2.64, "0/−1": 4.02}, "HSE06": {"+3/+2": 1.17, "+2/+1": 3.5, "+1/0": 4.71, "0/−1": 4.92}, "DD-PBE0": {"+3/+2": 1.8, "+2/+1": 4.43, "+1/−1": 5.65}}, "methods_agree_on": {"the_stablest_charge": false, "the_sign_from_its_crystal": true, "the_sign_from_the_free_atom": true}, "by_charge": {"−1": {"mean_from_its_crystal_eV": {"r²SCAN": 3.38, "r²SCAN+rVV10": 3.27, "PBEsol": 3.49}, "mean_from_the_free_atom_eV": {"r²SCAN": -1.21, "r²SCAN+rVV10": -1.58, "PBEsol": -1.97, "HSE06": 0.02, "DD-PBE0": 0.35}, "r²SCAN_lowest_sites": {"cell 1": {"charge_correction_in_that_eV": 0.16, "film's_bonds_changed": {"broken": {"La–O": 46, "Si–O": 2}, "made": {"La–O": 44, "Si–O": 2}}, "neighbours_Å": "O 1.81, O 1.83", "guest's_Bader_charge_e": 0.14, "cell's_moment_μB": 1.0, "guest's_Hirshfeld_moment_μB": 0.01}, "cell 2": {"from_its_crystal_eV": 2.94, "charge_correction_in_that_eV": 0.11, "film's_bonds_changed": {"broken": {"Si–O": 1}, "made": {"La–O": 3}}, "neighbours_Å": "O 1.93, O 2.08, Si 2.27, La 3.07", "guest's_Bader_charge_e": 0.25, "cell's_moment_μB": 1.0, "guest's_Hirshfeld_moment_μB": 0.91, "highest_filled_level": {"over_the_film's_valence_edge_eV": 2.4, "share_on_the_guest": 0.85}, "lowest_empty_level": {"over_the_film's_valence_edge_eV": 4.11, "share_on_the_guest": 0.75}}}}, "0": {"mean_from_its_crystal_eV": {"r²SCAN": 1.58, "r²SCAN+rVV10": 1.48, "PBEsol": 1.57}, "mean_from_the_free_atom_eV": {"r²SCAN": -3.01, "r²SCAN+rVV10": -3.36, "PBEsol": -3.89, "HSE06": -1.9, "DD-PBE0": -1.61}, "r²SCAN_lowest_sites": {"cell 1": {"film's_bonds_changed": {"broken": {"La–O": 46, "Si–O": 2}, "made": {"La–O": 45, "Si–O": 2}}, "neighbours_Å": "O 1.81, O 1.85", "guest's_Bader_charge_e": 0.16, "cell's_moment_μB": 0, "highest_filled_level": {"over_the_film's_valence_edge_eV": 3.71, "share_on_the_guest": 0.85}}, "cell 2": {"from_its_crystal_eV": 1.61, "film's_bonds_changed": "none", "neighbours_Å": "O 1.80, O 1.90, La 2.71", "guest's_Bader_charge_e": 0.14, "cell's_moment_μB": 0, "highest_filled_level": {"over_the_film's_valence_edge_eV": 2.44, "share_on_the_guest": 0.82}}}}, "+1": {"mean_from_its_crystal_eV": {"r²SCAN": 0.45, "r²SCAN+rVV10": 0.33, "PBEsol": 1.02}, "mean_from_the_free_atom_eV": {"r²SCAN": -4.14, "r²SCAN+rVV10": -4.51, "PBEsol": -4.44, "HSE06": -3.61, "DD-PBE0": -3.62}, "r²SCAN_lowest_sites": {"cell 1": {"charge_correction_in_that_eV": 0.04, "film's_bonds_changed": {"broken": {"La–O": 46, "Si–O": 2}, "made": {"La–O": 45, "Si–O": 2}}, "neighbours_Å": "O 1.75, O 1.83", "guest's_Bader_charge_e": 0.61, "cell's_moment_μB": 1.0, "guest's_Hirshfeld_moment_μB": 0.93, "highest_filled_level": {"over_the_film's_valence_edge_eV": 2.28, "share_on_the_guest": 0.8}, "lowest_empty_level": {"over_the_film's_valence_edge_eV": 3.85, "share_on_the_guest": 0.83}}, "cell 2": {"from_its_crystal_eV": 0.77, "charge_correction_in_that_eV": 0.13, "film's_bonds_changed": {"broken": {"La–O": 29, "Si–O": 1}, "made": {"La–O": 27, "Si–O": 1}}, "neighbours_Å": "O 1.89, O 1.93, O 1.98", "guest's_Bader_charge_e": 0.69, "cell's_moment_μB": 1.0, "guest's_Hirshfeld_moment_μB": 0.92, "highest_filled_level": {"over_the_film's_valence_edge_eV": 1.94, "share_on_the_guest": 0.88}, "lowest_empty_level": {"over_the_film's_valence_edge_eV": 4.25, "share_on_the_guest": 0.56}}}}, "+3": {"mean_from_the_free_atom_eV": {"r²SCAN": -2.82, "r²SCAN+rVV10": -3.25, "PBEsol": -2.85, "HSE06": -2.28, "DD-PBE0": -2.53}, "r²SCAN_lowest_sites": {"cell 1": {"charge_correction_in_that_eV": 0.88, "film's_bonds_changed": {"broken": {"La–O": 43, "Si–O": 2}, "made": {"La–O": 42, "Si–O": 2}}, "neighbours_Å": "O 1.80, O 2.03, O 2.04, O 2.06, O 2.13", "guest's_Bader_charge_e": 1.46, "cell's_moment_μB": 3.0, "guest's_Hirshfeld_moment_μB": 1.9, "highest_filled_level": {"over_the_film's_valence_edge_eV": -0.16, "share_on_the_guest": 0.35}, "lowest_empty_level": {"over_the_film's_valence_edge_eV": 1.01, "share_on_the_guest": 0.34}, "atoms_within_3.6_Å_of_the_guest_xyz": "O 0.17 0.97 -1.51; O 0.12 -0.86 1.83; O 1.98 -0.48 -0.03; O -1.59 1.01 0.84; O -0.60 -1.83 -0.91; Si -3.08 0.41 0.61; Si 0.18 -0.03 3.26; Si 0.14 -3.24 -0.54; Si 3.24 0.56 0.24; O 0.46 1.54 3.00; O -3.14 -1.22 0.66; La -0.54 -0.60 -3.40; O 2.77 2.15 0.29"}, "cell 2": {"charge_correction_in_that_eV": 0.81, "film's_bonds_changed": {"broken": {"La–O": 6, "Si–O": 1}, "made": {"La–O": 5, "Si–O": 1}}, "neighbours_Å": "O 1.79, O 1.81, O 1.88, O 1.93", "guest's_Bader_charge_e": 1.49, "cell's_moment_μB": 3.0, "guest's_Hirshfeld_moment_μB": 1.97, "lowest_empty_level": {"over_the_film's_valence_edge_eV": 0.55, "share_on_the_guest": 0.59}}}}}, "doubts": ["Some of these results are doubtful; see the notes after them."], "notes_on_the_results": {"doubts": ["At charge −1 in cell 1, in r²SCAN, r²SCAN+rVV10, PBEsol, HSE06 and DD-PBE0, an electron lies in the film, away from the guest.", "At charge +1 in cell 2, the film ends 0.21 eV lower in r²SCAN once the guest is taken out again, and that gain isn't counted.", "At charge +2 in cell 1, the film ends 0.11 eV lower in r²SCAN once the guest is taken out again, and that gain isn't counted.", "At charge +3 in cell 1, the program questions the state or energy in PBEsol (changed_orbitals)."]}, "run_times": ["the guest's starting places, by geometry alone, 2 runs: 23 to 26 s each on 4 vCPUs (Intel Xeon).", "relaxations with a learned potential, and not DFT, 20 runs (111 atoms): 6 to 35 s each on one shared H100.", "relaxations at each charge, in r²SCAN at the searches' cutoff, in our DFT code, 2 runs (111 atoms): 228 to 303 s each on one H100.", "relaxations at each charge, in r²SCAN at the searches' cutoff, in our DFT code, 12 runs (111 atoms): 786 to 3,772 s each on 4 vCPUs (AMD EPYC 9755).", "relaxations of the film with the guest taken out, in r²SCAN at the searches' cutoff, in our DFT code, 8 runs (110 atoms): 315 to 833 s each on 4 vCPUs (AMD EPYC 9755).", "single points in r²SCAN, with the search for lower states, in our DFT code, 8 runs (110 atoms): 75 to 327 s each on 8 vCPUs (AMD EPYC 9755).", "single points in r²SCAN, then r²SCAN+rVV10, then PBEsol, with the search for lower states, in our DFT code, 12 runs (110 to 111 atoms): 94 to 666 s each on 8 vCPUs (AMD EPYC, AMD EPYC 9755, Intel Xeon).", "single points in HSE06, then DD-PBE0, with the search for lower states, in our DFT code, 2 runs (110 atoms): 14 to 22 s each on one H200.", "single points in HSE06, then DD-PBE0, with the search for lower states, in our DFT code, 10 runs (111 atoms): 31 to 58 s each on one H100.", "the free atom in r²SCAN, in our DFT code (1 atoms): 366 s on 8 vCPUs (AMD EPYC).", "the free atom in r²SCAN+rVV10, in our DFT code (1 atoms): 402 s on 8 vCPUs (AMD EPYC).", "the free atom in PBEsol, in our DFT code (1 atoms): 344 s on 8 vCPUs (AMD EPYC).", "the free atom in HSE06, in our DFT code (1 atoms): 171 s on 8 vCPUs (AMD EPYC).", "the free atom in DD-PBE0, in our DFT code (1 atoms): 215 s on 8 vCPUs (AMD EPYC).", "the guest's own crystal, relaxed in r²SCAN, in our DFT code (1 atoms): 9 s on 8 vCPUs (AMD EPYC).", "the guest's own crystal, relaxed in r²SCAN+rVV10, in our DFT code (1 atoms): 8 s on 8 vCPUs (AMD EPYC).", "the guest's own crystal, relaxed in PBEsol, in our DFT code (1 atoms): 8 s on 8 vCPUs (AMD EPYC)."]}